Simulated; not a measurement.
{"formula": "Ni9GaSb2", "space_group": "P4/mmm", "property": "Bader charges", "method": {"name": "r²SCAN, with Bader's analysis of the density", "program": "our DFT code", "known_error": "In our tests on over 100 crystals, our DFT code's and VASP's mean charges of an element differed by 0.01 e in the median, and by about 0.3 e at most, in perchlorates, where our DFT code's match a calculation with all the electrons."}, "notes": ["A Bader charge is not an oxidation state: in a salt it's usually smaller, and in an alloy it also counts how the atoms share the space.", "Our own script averages the atoms' charges, and gives any maximum of the density on a bond between two like atoms of a non-metal or metalloid to those atoms.", "Electrons between the atoms, as in an electride, count as an atom's unless the density has a maximum there.", "The values leave out spin–orbit coupling."], "structure": {"cell": {"a": 3.652, "c": 10.837}, "sites": [["Ni", "1a", 0, 0, 0], ["Ni", "2e", 0, 0.5, 0.5], ["Ni", "2g", 0, 0, 0.3319], ["Ni", "4i", 0, 0.5, 0.1579], ["Ga", "1c", 0.5, 0.5, 0], ["Sb", "2h", 0.5, 0.5, 0.326]], "relaxed_in": "r²SCAN", "starting_structure": "a calculated one from the Alexandria database"}, "values": {"mean_charges_e": {"Ni": -0.13, "Ga": 0.43, "Sb": 0.36}, "mean_basin_volumes_Å3": {"Ni": 11.3, "Ga": 11.3, "Sb": 15.9}}, "ground_state": {"method": "r²SCAN", "program": "our DFT code", "energy_above_hull_meV_per_atom": 13, "magnetic_order": "none"}, "run_times": {"this_property": ["Our DFT code, r²SCAN single point with Bader charges (12 atoms, 588 k-points): 65 s on 4 vCPUs (AMD EPYC)."]}}